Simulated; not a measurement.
{"material": "HgI₂ on In₂Se₃-tet", "family": "stacked monolayers of unlike semiconductors", "design": {"first": "In2Se3-tet", "second": "HgI2"}, "what": "The band offsets of one monolayer on another. The barrier for an electron is the second sheet's conduction edge less the first's, and for a hole the first's valence edge less the second's. Where a sheet's two faces are of different elements, the one named last faces the other sheet. A polar sheet's free structure may be given either way up. No sheet's stability was tested. Structures are Cartesian, in Å.", "method": "The programs are VASP 6.6.1 (our patched build r9) and our DFT code, both without spin polarisation. Each free sheet is relaxed in r²SCAN+rVV10 in VASP, within its structure type, after a rough relaxation in PBEsol. Its band edges against the vacuum are from HSE06 in VASP, plus a shift by spin–orbit coupling. Its r²SCAN edges, which are given for comparison, are also VASP's, without the coupling. For In₂Se₃-tet, the spin–orbit shift is from r²SCAN in VASP. The rise in the vacuum level across In₂Se₃-tet is from HSE06 in VASP, without the coupling. For HgI₂, the spin–orbit shift is from r²SCAN in VASP. A slightly strained common cell gives the spacing, the binding and the dipole that joining makes, which is added to the offsets. The stack is relaxed in r²SCAN+rVV10 in VASP, with no dipole correction, and then in our DFT code, with a dipole correction, to forces of 0.03 eV/Å. Its binding and dipole are from single points in r²SCAN+rVV10 in our DFT code, with a dipole correction and without spin–orbit coupling. The common cell stands for a twisted or incommensurate stack, on which the spacing and binding depend. The sheets' mixing of states and screening of each other are left out, as are excitons, and an alloy is one ordered cell. The check against measurements used only VASP, with spin–orbit shifts from r²SCAN, so the steps in our DFT code are untested against measurement.", "check_against_measurements": {"summary": "No barrier for electrons was scored against a measurement in this family. Five between dichalcogenides of Mo, W or Pt were missed by 0.07 eV on average (Baranowski 2017, Li 2021, Catanzaro 2023, Zhao 2024, Zhang 2025). The one that was found for another sheet, from MoS₂ into BN, is converted from two measurements for holes that disagree (Xing 2020, Huberich 2026), and the calculation is 1.3 eV under their mean. The barrier for holes failed its check, mostly through doubtful measurements that it missed by up to 2.8 eV, as from WSe₂ into SnS₂ (Zribi 2019). It was 0.4 to 0.5 eV too small into BN from three dichalcogenides (Ulstrup 2019, Sushko 2020, Magorrian 2022), and 0.4 too large from MoSe₂ into PbI₂ (Xiao 2020). From WS₂ into GaS it is 0.97 eV, against 0.58 for stoichiometric GaS and 0.92 for a sulphur-poor film (Lu 2021). The least change below is a guess from those misses. No binding energy was checked.", "properties": {"barrier for electrons": {"bar": "unchecked", "least_change_taken_as_resolved": "0.6 eV"}}, "failed": {"barrier for holes": "an error in a change of 1.12 eV, against a bar of 0.35 and 1.07 for predicting no change, mostly through three doubtful measurements among nine"}}, "caution": "Some of these results are doubtful; see the notes after them.", "first": {"name": "In2Se3-tet", "formula": "In2Se3", "structure_type": "the polar α form, whose octahedral In is nearer the other sheet for oct, and whose tetrahedral In for tet", "edges_against_the_facing_vacuum_eV": {"r2SCAN": {"valence": -5.31, "conduction": -4.104}, "HSE06": {"valence": -5.556, "conduction": -3.999}, "HSE06_with_spin_orbit_shift": {"valence": -5.501, "conduction": -3.997}}, "edges_in_this_cell's_zone": ["Γ", "Γ"], "gap_eV": 1.504, "least_direct_gap_eV": 1.504, "vacuum_rise_from_far_to_facing_side_eV": -1.433, "before_relaxing": {"symbols": ["Se", "In", "Se", "In", "Se"], "cell": [[4.0348, 0.0, 0.0], [-2.0174, 3.494239, 0.0], [0.0, 0.0, 20.217328]], "positions": [[0.0, 0.0, 7.0], [0.0, 2.329493, 8.199109], [0.0, 2.329493, 10.819109], [2.0174, 1.164746, 12.018218], [0.0, 0.0, 13.217328]]}, "relaxed": {"symbols": ["Se", "In", "Se", "In", "Se"], "cell": [[4.032916, 0.0, 0.0], [-2.016458, 3.492607, 0.0], [0.0, 0.0, 20.744168]], "positions": [[0.0, 0.0, 7.0], [-0.0, 2.328405, 8.237844], [-0.0, 2.328405, 10.748834], [2.016458, 1.164202, 12.42927], [0.0, 0.0, 13.744168]]}}, "second": {"name": "HgI2", "formula": "HgI2", "structure_type": "tetrahedra that share corners, as in red HgI₂", "edges_against_the_facing_vacuum_eV": {"r2SCAN": {"valence": -6.409, "conduction": -4.161}, "HSE06": {"valence": -6.797, "conduction": -3.962}, "HSE06_with_spin_orbit_shift": {"valence": -6.471, "conduction": -3.911}}, "edges_in_this_cell's_zone": ["0.04 Å⁻¹ from Γ", "0.04 Å⁻¹ from Γ"], "gap_eV": 2.56, "least_direct_gap_eV": 2.56, "vacuum_rise_from_far_to_facing_side_eV": -0.0, "before_relaxing": {"symbols": ["Hg", "I", "I"], "cell": [[4.357, 0.0, 0.0], [0.0, 4.357, 0.0], [0.0, 0.0, 17.43608]], "positions": [[0.0, 0.0, 8.71804], [2.1785, 0.0, 7.0], [0.0, 2.1785, 10.43608]]}, "relaxed": {"symbols": ["Hg", "I", "I"], "cell": [[4.359202, 0.0, 0.0], [0.0, 4.359202, 0.0], [0.0, 0.0, 17.593845]], "positions": [[0.0, 0.0, 8.796923], [2.179601, 0.0, 7.0], [0.0, 2.179601, 10.593845]]}}, "alignment": "type I, with both carriers lowest in In₂Se₃-tet", "barriers_from_first_into_second_eV": {"electron": 0.09, "hole": 0.966}, "stack": {"principal_strains": [[0.0273, -0.0198], [0.021, -0.0252]], "spacing_A": 3.519, "rigid_binding_meV_per_A2": 9.69, "rise_of_second_sheet_by_the_dipole_eV": 0.004, "before_relaxing": {"symbols": ["Se", "In", "Se", "In", "Se", "Se", "In", "Se", "In", "Se", "Se", "In", "Se", "In", "Se", "Se", "In", "Se", "In", "Se", "Se", "In", "Se", "In", "Se", "Se", "In", "Se", "In", "Se", "Se", "In", "Se", "In", "Se", "Se", "In", "Se", "In", "Se", "Se", "In", "Se", "In", "Se", "Se", "In", "Se", "In", "Se", "Se", "In", "Se", "In", "Se", "Se", "In", "Se", "In", "Se", "Se", "In", "Se", "In", "Se", "Se", "In", "Se", "In", "Se", "Se", "In", "Se", "In", "Se", "Se", "In", "Se", "In", "Se", "Hg", "I", "I", "Hg", "I", "I", "Hg", "I", "I", "Hg", "I", "I", "Hg", "I", "I", "Hg", "I", "I", "Hg", "I", "I", "Hg", "I", "I", "Hg", "I", "I", "Hg", "I", "I", "Hg", "I", "I", "Hg", "I", "I"], "cell": [[13.878028, 0.0, 0.0], [6.254382, 16.352849, 0.0], [0.0, 0.0, 27.812013]], "positions": [[16.748482, 14.308743, 13.744168], [15.677559, 12.264637, 12.506324], [15.677559, 12.264637, 9.995334], [14.435478, 14.308744, 8.314898], [16.748482, 14.308743, 7.0], [16.91964, 10.220531, 13.744168], [15.848717, 8.176424, 12.506324], [15.848717, 8.176424, 9.995334], [14.606636, 10.220531, 8.314898], [16.91964, 10.220531, 7.0], [13.364554, 12.264637, 13.744168], [12.293631, 10.220531, 12.506324], [12.293631, 10.220531, 9.995334], [11.05155, 12.264637, 8.314898], [13.364554, 12.264637, 7.0], [13.535712, 8.176425, 13.744168], [12.464789, 6.132318, 12.506324], [12.464789, 6.132318, 9.995334], [11.222708, 8.176425, 8.314898], [13.535712, 8.176425, 7.0], [13.70687, 4.088212, 13.744168], [12.635947, 2.044106, 12.506324], [12.635947, 2.044106, 9.995334], [11.393866, 4.088213, 8.314898], [13.70687, 4.088212, 7.0], [9.809468, 14.308743, 13.744168], [8.738545, 12.264637, 12.506324], [8.738545, 12.264637, 9.995334], [7.496464, 14.308744, 8.314898], [9.809468, 14.308743, 7.0], [9.980626, 10.220531, 13.744168], [8.909703, 8.176424, 12.506324], [8.909703, 8.176424, 9.995334], [7.667622, 10.220531, 8.314898], [9.980626, 10.220531, 7.0], [10.151784, 6.132319, 13.744168], [9.080861, 4.088212, 12.506324], [9.080861, 4.088212, 9.995334], [7.83878, 6.132319, 8.314898], [10.151784, 6.132319, 7.0], [10.322942, 2.044106, 13.744168], [9.252019, -0.0, 12.506324], [9.252019, -0.0, 9.995334], [8.009938, 2.044106, 8.314898], [10.322942, 2.044106, 7.0], [6.42554, 12.264637, 13.744168], [5.354617, 10.220531, 12.506324], [5.354617, 10.220531, 9.995334], [17.990564, 12.264637, 8.314898], [6.42554, 12.264637, 7.0], [6.596698, 8.176425, 13.744168], [5.525775, 6.132318, 12.506324], [5.525775, 6.132318, 9.995334], [4.283694, 8.176425, 8.314898], [6.596698, 8.176425, 7.0], [6.767856, 4.088212, 13.744168], [5.696933, 2.044106, 12.506324], [5.696933, 2.044106, 9.995334], [4.454852, 4.088213, 8.314898], [6.767856, 4.088212, 7.0], [6.939014, -0.0, 13.744168], [12.122473, 14.308743, 12.506324], [12.122473, 14.308743, 9.995334], [4.62601, 0.0, 8.314898], [6.939014, -0.0, 7.0], [3.21277, 6.132319, 13.744168], [2.141847, 4.088212, 12.506324], [2.141847, 4.088212, 9.995334], [14.777794, 6.132319, 8.314898], [3.21277, 6.132319, 7.0], [3.383928, 2.044106, 13.744168], [2.313005, -0.0, 12.506324], [2.313005, -0.0, 9.995334], [1.070924, 2.044106, 8.314898], [3.383928, 2.044106, 7.0], [0.0, 0.0, 13.744168], [19.061487, 14.308743, 12.506324], [19.061487, 14.308743, 9.995334], [11.565024, 0.0, 8.314898], [0.0, 0.0, 7.0], [10.669193, 15.160112, 19.01509], [9.887395, 13.116006, 20.812013], [12.721599, 14.478743, 17.218168], [14.774004, 13.797375, 19.01509], [13.992206, 11.753268, 20.812013], [16.82641, 13.116006, 17.218168], [5.000787, 12.434637, 19.01509], [4.218989, 10.390531, 20.812013], [7.053192, 11.753268, 17.218168], [9.105598, 11.0719, 19.01509], [8.3238, 9.027793, 20.812013], [11.158003, 10.390531, 17.218168], [13.210409, 9.709162, 19.01509], [12.428611, 7.665056, 20.812013], [15.262814, 9.027793, 17.218168], [3.437191, 8.346425, 19.01509], [2.655393, 6.302319, 20.812013], [5.489597, 7.665056, 17.218168], [7.542002, 6.983687, 19.01509], [6.760204, 4.939581, 20.812013], [9.594407, 6.302319, 17.218168], [11.646813, 5.62095, 19.01509], [10.865015, 3.576844, 20.812013], [13.699218, 4.939581, 17.218168], [1.873596, 4.258212, 19.01509], [1.091798, 2.214106, 20.812013], [3.926001, 3.576844, 17.218168], [5.978406, 2.895475, 19.01509], [5.196609, 0.851369, 20.812013], [8.030812, 2.214106, 17.218168], [10.083217, 1.532737, 19.01509], [15.555802, 15.841481, 20.812013], [12.135623, 0.851369, 17.218168], [0.31, 0.17, 19.01509], [5.782584, 14.478743, 20.812013], [8.616788, 15.841481, 17.218168]]}, "relaxed": {"symbols": ["Se", "In", "Se", "In", "Se", "Se", "In", "Se", "In", "Se", "Se", "In", "Se", "In", "Se", "Se", "In", "Se", "In", "Se", "Se", "In", "Se", "In", "Se", "Se", "In", "Se", "In", "Se", "Se", "In", "Se", "In", "Se", "Se", "In", "Se", "In", "Se", "Se", "In", "Se", "In", "Se", "Se", "In", "Se", "In", "Se", "Se", "In", "Se", "In", "Se", "Se", "In", "Se", "In", "Se", "Se", "In", "Se", "In", "Se", "Se", "In", "Se", "In", "Se", "Se", "In", "Se", "In", "Se", "Se", "In", "Se", "In", "Se", "Hg", "I", "I", "Hg", "I", "I", "Hg", "I", "I", "Hg", "I", "I", "Hg", "I", "I", "Hg", "I", "I", "Hg", "I", "I", "Hg", "I", "I", "Hg", "I", "I", "Hg", "I", "I", "Hg", "I", "I", "Hg", "I", "I"], "cell": [[13.878028, 0.0, 0.0], [6.254382, 16.352849, 0.0], [0.0, 0.0, 27.951708]], "positions": [[16.774532, 14.274343, 13.760092], [15.735421, 12.155993, 12.571177], [15.638579, 12.33964, 10.06782], [14.358233, 14.431965, 8.376447], [16.679096, 14.389294, 7.054141], [16.963994, 10.152855, 13.801248], [15.896193, 8.073342, 12.571368], [15.79912, 8.247675, 10.066389], [14.53357, 10.343029, 8.395633], [16.851822, 10.306178, 7.071165], [13.402704, 12.188008, 13.808684], [12.344941, 10.116123, 12.557547], [12.240006, 10.288534, 10.054325], [10.981802, 12.385712, 8.368797], [13.31463, 12.350847, 7.080344], [13.546176, 8.099074, 13.782871], [12.535977, 6.022635, 12.501096], [12.416848, 6.203574, 10.004104], [11.150741, 8.295494, 8.327007], [13.491349, 8.279679, 7.057024], [13.744092, 4.011149, 13.715708], [12.690207, 1.924426, 12.508782], [12.58749, 2.111041, 10.008399], [11.321341, 4.203549, 8.318475], [13.6603, 4.176624, 7.036463], [9.841731, 14.229664, 13.781718], [8.782635, 12.166926, 12.520907], [8.685557, 12.337435, 10.020282], [7.428622, 14.426019, 8.333453], [9.767597, 14.395843, 7.055438], [9.984127, 10.157626, 13.74517], [8.971808, 8.069089, 12.494287], [8.866474, 8.248671, 9.996948], [7.596565, 10.337043, 8.323639], [9.935144, 10.317722, 7.040747], [10.197473, 6.067682, 13.710763], [9.125354, 3.977549, 12.521694], [9.035696, 4.160705, 10.019207], [7.764936, 6.249585, 8.332648], [10.095361, 6.216658, 7.026713], [10.359823, 1.989102, 13.756113], [9.293393, -0.09152, 12.528264], [9.208481, 0.084634, 10.02803], [7.93475, 2.16554, 8.351256], [10.259265, 2.127637, 7.031727], [6.431647, 12.217929, 13.723567], [5.398052, 10.109862, 12.52732], [5.312845, 10.294187, 10.026999], [17.915345, 12.383465, 8.352697], [6.364235, 12.350562, 7.039074], [6.65124, 8.119643, 13.740907], [5.570806, 6.030015, 12.549083], [5.481477, 6.208001, 10.045203], [4.208687, 8.299189, 8.370212], [6.528955, 8.259495, 7.042093], [6.799912, 4.035187, 13.780884], [5.75045, 1.945907, 12.545494], [5.650413, 2.12538, 10.044583], [4.376444, 4.212793, 8.364492], [6.700668, 4.174121, 7.050428], [6.96904, -0.052039, 13.773837], [12.186152, 14.192614, 12.567249], [12.077122, 14.379377, 10.064785], [4.548741, 0.123083, 8.366691], [6.876343, 0.083957, 7.065764], [3.240384, 6.067865, 13.796415], [2.218445, 3.980481, 12.531626], [2.095758, 4.162272, 10.032347], [14.701472, 6.256594, 8.350746], [3.155878, 6.229118, 7.0627], [3.415948, 1.972643, 13.770621], [2.383239, -0.116728, 12.535698], [2.265378, 0.067812, 10.034622], [0.998105, 2.162529, 8.336923], [3.333774, 2.132934, 7.05521], [0.039038, -0.065979, 13.750042], [19.097429, 14.220892, 12.50946], [19.013882, 14.391578, 10.009934], [11.495471, 0.118393, 8.325184], [-0.047153, 0.084829, 7.03129], [10.868542, 15.49211, 18.920566], [10.143213, 13.467282, 20.823423], [12.794037, 14.360095, 17.188455], [14.69295, 13.270332, 18.976879], [13.965625, 11.346655, 20.85282], [16.859718, 12.646014, 17.27396], [5.114322, 12.293457, 19.100408], [4.29707, 10.348586, 20.971389], [7.297767, 11.898523, 17.353607], [9.408506, 11.374163, 19.15014], [8.519369, 9.354995, 20.976997], [11.293668, 10.296698, 17.347159], [13.152421, 9.17991, 19.146256], [12.327243, 7.272191, 20.98371], [15.251339, 8.655831, 17.339855], [3.450702, 8.300423, 19.220389], [2.660656, 6.234308, 20.962308], [5.564355, 7.945149, 17.385897], [7.661905, 7.406826, 19.192687], [6.863273, 5.214156, 20.855452], [9.563255, 6.335325, 17.409098], [11.449326, 5.217431, 19.188259], [10.692108, 3.113241, 20.826706], [13.565185, 4.733788, 17.384169], [1.887621, 4.258613, 19.091762], [1.11068, 2.131667, 20.775707], [3.993725, 3.920754, 17.239004], [6.15803, 3.302183, 18.952842], [5.367366, 1.158705, 20.690275], [8.044424, 2.232158, 17.147069], [9.932319, 1.097017, 18.917279], [15.456292, 15.437814, 20.699179], [12.061003, 0.543784, 17.147894], [0.320601, 0.11752, 18.946941], [5.840395, 14.452915, 20.779744], [8.734985, 16.071617, 17.162593]]}}, "notes_on_the_results": {"warnings": ["One barrier is too near zero for this method to settle the type of alignment.", "In this cell some of HgI₂'s atoms move sideways within their sheet by up to 0.5 Å, in r²SCAN+rVV10. Its edges are those of the undistorted sheet."]}, "run_times": ["relaxation in r²SCAN+rVV10, in our DFT code (116 atoms): 289 s on 32 vCPUs (AMD EPYC).", "single point in r²SCAN+rVV10, in our DFT code (116 atoms): 64 s on 32 vCPUs (AMD EPYC).", "single point in r²SCAN+rVV10, in our DFT code, 2 runs (36 to 80 atoms): 36 to 64 s each on 16 vCPUs (AMD EPYC)."]}